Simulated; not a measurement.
{"material": "amorphous MgSiO₃ on monolayer WSe₂", "family": "amorphous insulators on monolayer channels", "design": {"channel": "WSe2", "host": "Mg", "guest": "Si", "share": 0.5, "nitrogen": 0}, "what": "one cell of amorphous MgSiO₃", "formula": "Mg24O72Si24", "method": "Quenched from the melt with the learned potential PET-MAD, which also gave the vibrations, and relaxed with its cell in r²SCAN (our DFT code). The gap with vibrations is from one snapshot, so its difference from the gap at rest is noisy. A gap is at Γ. It passes over one filled level for every 20 anions, and up to as many empty ones that are spread over fewer than ten atoms. The optical permittivity is from r²SCAN in VASP.", "check_against_measurements": {"summary": "This method failed its check, against 20 barriers for holes by photoemission on MoS₂ and WS₂ of one or more layers. A change of insulator was 1.31 eV off (root mean square), where 0.5 was allowed and predicting no change gives 1.28. The values were 1.0 eV off, and the worst, one each of TiO₂ and ZnO, 2.5 eV. Three changes of channel on silica were 0.95 eV off, against 0.57. Six conduction edges by internal photoemission were from 0.4 eV too low to 1.4 eV too high. These figures are from before hydrogen was tethered to the anions in the melt. The channel's gap, which the barrier for electrons subtracts, is unchecked, as are the density, the permittivity and the bonds.", "properties": {}}, "caveats": ["By our own rule, a cell is partly crystallised if its cations' strongest Bragg peak is over half a perfect crystal's. Glassy ones have 0.15 to 0.4 of it, and some lie between.", "The hybrid's gaps of these glasses can miss those of real films by about 2 eV either way. Silica's is 9.9 eV against a measured 8.9 (Afanas'ev and Stesmans, 2000)."], "quench_ps": 13.8, "partly_crystallised": false, "density_g_cm3": 2.533, "optical_permittivity_zz": 2.368, "gap_ev": {"r2scan": 4.507, "hse06": 5.605, "dielectric_dependent_pbe0": 8.084, "dielectric_dependent_pbe0_with_vibrations": 7.8}, "cations": {"Mg": {"anions_around": 4.417, "median_bond_angstrom": 2.016}, "Si": {"anions_around": 4.0, "median_bond_angstrom": 1.624}}, "largest_force_left_ev_angstrom": 0.025, "structure_from_learned_potential": {"lattice_angstrom": [[11.669, 0.0, 0.0], [0.0, 11.669, 0.0], [0.0, 0.0, 11.669]], "sites_fractional": [["O", 0.662, 0.9662, 0.2573], ["Mg", 0.7127, 0.3254, 0.475], ["Si", 0.1084, 0.9429, 0.3466], ["Mg", 0.2466, 0.1193, 0.8783], ["Si", 0.4237, 0.9425, 0.9991], ["O", 0.0673, 0.5942, 0.9587], ["O", 0.1661, 0.5586, 0.6741], ["O", 0.8085, 0.9525, 0.8364], ["O", 0.205, 0.9955, 0.4344], ["Si", 0.9542, 0.0723, 0.1906], ["O", 0.0866, 0.3584, 0.2697], ["Si", 0.1061, 0.645, 0.0879], ["O", 0.6842, 0.3222, 0.3092], ["O", 0.5298, 0.1642, 0.3474], ["Si", 0.8182, 0.1154, 0.5231], ["Mg", 0.7088, 0.5232, 0.5954], ["O", 0.8768, 0.9596, 0.2139], ["Mg", 0.8982, 0.515, 0.4298], ["O", 0.4845, 0.3997, 0.3526], ["Si", 0.5049, 0.7394, 0.8341], ["O", 0.1259, 0.3279, 0.6582], ["O", 0.041, 0.5766, 0.1854], ["O", 0.582, 0.4214, 0.5498], ["O", 0.2166, 0.4323, 0.8452], ["O", 0.9034, 0.2, 0.2024], ["O", 0.6231, 0.6444, 0.3076], ["Si", 0.5514, 0.2884, 0.2925], ["O", 0.1357, 0.7684, 0.8164], ["Si", 0.6902, 0.711, 0.4017], ["O", 0.7142, 0.0747, 0.06], ["O", 0.4904, 0.8531, 0.9156], ["O", 0.5661, 0.7863, 0.7153], ["Si", 0.4599, 0.4386, 0.487], ["O", 0.5056, 0.9662, 0.5904], ["O", 0.8821, 0.4486, 0.2756], ["O", 0.439, 0.5269, 0.1262], ["O", 0.332, 0.1618, 0.7379], ["O", 0.1582, 0.9814, 0.8959], ["Mg", 0.9072, 0.7909, 0.4891], ["Si", 0.1251, 0.4386, 0.7424], ["O", 0.0748, 0.4896, 0.4681], ["O", 0.0237, 0.8625, 0.4113], ["Si", 0.7075, 0.3161, 0.9203], ["Mg", 0.2742, 0.7243, 0.7023], ["Mg", 0.7885, 0.3307, 0.1808], ["Si", 0.7839, 0.939, 0.3146], ["Mg", 0.2973, 0.7997, 0.202], ["Mg", 0.5382, 0.102, 0.496], ["Si", 0.9991, 0.44, 0.2022], ["O", 0.7787, 0.6336, 0.4789], ["O", 0.9899, 0.4502, 0.7736], ["O", 0.61, 0.7853, 0.4909], ["O", 0.6708, 0.4286, 0.84], ["Mg", 0.7557, 0.0977, 0.905], ["O", 0.2876, 0.504, 0.2873], ["O", 0.9685, 0.3909, 0.0744], ["Si", 0.1111, 0.5954, 0.5483], ["Mg", 0.0002, 0.2313, 0.0221], ["O", 0.4961, 0.2714, 0.1674], ["O", 0.7881, 0.8062, 0.3579], ["O", 0.9157, 0.2108, 0.4916], ["O", 0.1832, 0.2274, 0.4362], ["Mg", 0.146, 0.9418, 0.0653], ["Mg", 0.4621, 0.1952, 0.8529], ["O", 0.3631, 0.1286, 0.5086], ["Mg", 0.9587, 0.335, 0.6123], ["Mg", 0.7748, 0.8044, 0.9288], ["O", 0.698, 0.8462, 0.0615], ["O", 0.3727, 0.7304, 0.3301], ["O", 0.0452, 0.0656, 0.3005], ["O", 0.2459, 0.9023, 0.6954], ["Si", 0.7068, 0.5641, 0.8568], ["O", 0.5113, 0.979, 0.1067], ["Si", 0.8774, 0.9461, 0.7151], ["O", 0.2357, 0.4322, 0.0697], ["Mg", 0.0254, 0.2248, 0.3579], ["Mg", 0.934, 0.4722, 0.9316], ["O", 0.6052, 0.657, 0.8915], ["Si", 0.3536, 0.6894, 0.4585], ["Si", 0.2687, 0.1187, 0.4032], ["O", 0.388, 0.6786, 0.8066], ["O", 0.3898, 0.3219, 0.9439], ["Mg", 0.2713, 0.2546, 0.6028], ["O", 0.8127, 0.0135, 0.4275], ["Mg", 0.4504, 0.1121, 0.2028], ["Mg", 0.3491, 0.0209, 0.639], ["O", 0.242, 0.6488, 0.1182], ["Mg", 0.2061, 0.3965, 0.3873], ["O", 0.8504, 0.0657, 0.6488], ["Mg", 0.5081, 0.3884, 0.0541], ["O", 0.3136, 0.8883, 0.0618], ["O", 0.6277, 0.2118, 0.8701], ["O", 0.6789, 0.3597, 0.049], ["O", 0.0228, 0.0653, 0.0713], ["Si", 0.2546, 0.3543, 0.9543], ["O", 0.3062, 0.1131, 0.2733], ["O", 0.1668, 0.2455, 0.9578], ["Si", 0.3038, 0.5191, 0.1536], ["O", 0.3979, 0.7718, 0.5641], ["O", 0.7485, 0.6036, 0.7302], ["O", 0.0177, 0.9446, 0.727], ["O", 0.1606, 0.8875, 0.2305], ["Si", 0.6566, 0.9639, 0.1138], ["O", 0.6913, 0.1708, 0.5312], ["O", 0.8436, 0.8372, 0.6376], ["Mg", 0.4791, 0.5743, 0.2879], ["O", 0.83, 0.4186, 0.5485], ["O", 0.4378, 0.5775, 0.4692], ["Mg", 0.8852, 0.6865, 0.6988], ["O", 0.9194, 0.746, 0.8559], ["O", 0.2213, 0.6713, 0.5027], ["O", 0.8392, 0.263, 0.9163], ["Si", 0.139, 0.9099, 0.7811], ["O", 0.3954, 0.0633, 0.9384], ["Si", 0.5266, 0.8303, 0.5906], ["Si", 0.0414, 0.7247, 0.908], ["O", 0.3409, 0.3863, 0.5277], ["O", 0.0691, 0.7765, 0.0399], ["O", 0.8057, 0.5743, 0.9496], ["O", 0.996, 0.6674, 0.5723]]}, "structure_after_r2scan": {"lattice_angstrom": [[11.611, 0.216, -0.018], [0.216, 11.69, -0.153], [-0.018, -0.153, 11.644]], "sites_fractional": [["O", 0.6571, 0.961, 0.2607], ["Mg", 0.7193, 0.3235, 0.4759], ["Si", 0.1093, 0.9464, 0.3476], ["Mg", 0.2504, 0.1182, 0.876], ["Si", 0.4222, 0.9344, 0.9964], ["O", 0.0769, 0.5949, 0.9518], ["O", 0.1496, 0.5529, 0.6782], ["O", 0.8088, 0.9429, 0.8438], ["O", 0.2095, 0.9982, 0.4318], ["Si", 0.9485, 0.0779, 0.1976], ["O", 0.0855, 0.3588, 0.2632], ["Si", 0.1065, 0.6478, 0.0844], ["O", 0.6858, 0.3233, 0.3114], ["O", 0.5327, 0.1683, 0.3517], ["Si", 0.8144, 0.1122, 0.5316], ["Mg", 0.707, 0.5277, 0.5897], ["O", 0.8738, 0.9654, 0.2187], ["Mg", 0.9043, 0.5185, 0.4334], ["O", 0.4837, 0.4025, 0.3525], ["Si", 0.4992, 0.7282, 0.8258], ["O", 0.1214, 0.3248, 0.6537], ["O", 0.0379, 0.5789, 0.1759], ["O", 0.5838, 0.4234, 0.5504], ["O", 0.2174, 0.4245, 0.8409], ["O", 0.8965, 0.2056, 0.2189], ["O", 0.6228, 0.6478, 0.3057], ["Si", 0.554, 0.2886, 0.2943], ["O", 0.1461, 0.7761, 0.8156], ["Si", 0.6926, 0.7138, 0.399], ["O", 0.6997, 0.0678, 0.0655], ["O", 0.4886, 0.8378, 0.9162], ["O", 0.5646, 0.7789, 0.7119], ["Si", 0.4601, 0.4415, 0.4883], ["O", 0.51, 0.9712, 0.5991], ["O", 0.8821, 0.4588, 0.2751], ["O", 0.4386, 0.5231, 0.1275], ["O", 0.3338, 0.1646, 0.7372], ["O", 0.1519, 0.9914, 0.8976], ["Mg", 0.9111, 0.8002, 0.4874], ["Si", 0.1195, 0.4332, 0.7433], ["O", 0.0831, 0.494, 0.4598], ["O", 0.0306, 0.867, 0.4157], ["Si", 0.7181, 0.3093, 0.922], ["Mg", 0.2747, 0.7416, 0.689], ["Mg", 0.7887, 0.3389, 0.184], ["Si", 0.782, 0.9379, 0.317], ["Mg", 0.2985, 0.8034, 0.1988], ["Mg", 0.5393, 0.1041, 0.4997], ["Si", 0.9976, 0.444, 0.1983], ["O", 0.7767, 0.6348, 0.4794], ["O", 0.985, 0.4387, 0.7829], ["O", 0.612, 0.7944, 0.4868], ["O", 0.7111, 0.4225, 0.8397], ["Mg", 0.7536, 0.0882, 0.9152], ["O", 0.2847, 0.505, 0.2868], ["O", 0.9609, 0.3931, 0.0708], ["Si", 0.1121, 0.5942, 0.5497], ["Mg", 0.0004, 0.2301, 0.0135], ["O", 0.5015, 0.2682, 0.1679], ["O", 0.7923, 0.8037, 0.3544], ["O", 0.9115, 0.2042, 0.5011], ["O", 0.1839, 0.2304, 0.4304], ["Mg", 0.142, 0.9463, 0.0651], ["Mg", 0.4655, 0.1891, 0.8523], ["O", 0.364, 0.1294, 0.5065], ["Mg", 0.9495, 0.3283, 0.6266], ["Mg", 0.7917, 0.7874, 0.9388], ["O", 0.7038, 0.837, 0.0649], ["O", 0.3651, 0.7291, 0.3305], ["O", 0.0419, 0.0687, 0.3059], ["O", 0.2427, 0.9152, 0.6954], ["Si", 0.7096, 0.563, 0.8534], ["O", 0.5071, 0.9662, 0.108], ["Si", 0.8718, 0.9435, 0.7199], ["O", 0.2335, 0.436, 0.0671], ["Mg", 0.0207, 0.2315, 0.3604], ["Mg", 0.933, 0.4894, 0.9363], ["O", 0.5869, 0.6301, 0.8799], ["Si", 0.3524, 0.6934, 0.4601], ["Si", 0.2708, 0.1189, 0.3993], ["O", 0.3808, 0.6775, 0.7903], ["O", 0.3902, 0.3163, 0.9459], ["Mg", 0.2737, 0.2592, 0.6011], ["O", 0.8074, 0.0074, 0.4361], ["Mg", 0.4593, 0.1099, 0.204], ["Mg", 0.3479, 0.0244, 0.6358], ["O", 0.2415, 0.651, 0.1197], ["Mg", 0.2077, 0.3953, 0.3801], ["O", 0.8407, 0.065, 0.6593], ["Mg", 0.5092, 0.3819, 0.0538], ["O", 0.309, 0.8879, 0.0562], ["O", 0.6304, 0.214, 0.8712], ["O", 0.6825, 0.362, 0.0478], ["O", 0.0154, 0.0697, 0.0768], ["Si", 0.2541, 0.3525, 0.9535], ["O", 0.3121, 0.1075, 0.2701], ["O", 0.1683, 0.2454, 0.9586], ["Si", 0.3028, 0.5197, 0.1539], ["O", 0.3979, 0.7851, 0.5582], ["O", 0.7494, 0.6033, 0.7283], ["O", 0.013, 0.9432, 0.7271], ["O", 0.1575, 0.8897, 0.2282], ["Si", 0.6529, 0.954, 0.1161], ["O", 0.6882, 0.1748, 0.5373], ["O", 0.8385, 0.8395, 0.6351], ["Mg", 0.4813, 0.5748, 0.288], ["O", 0.8345, 0.4211, 0.5467], ["O", 0.4388, 0.5811, 0.472], ["Mg", 0.8797, 0.6876, 0.6888], ["O", 0.9304, 0.7401, 0.8427], ["O", 0.2254, 0.673, 0.5205], ["O", 0.8434, 0.2386, 0.925], ["Si", 0.1364, 0.9169, 0.7828], ["O", 0.4002, 0.0544, 0.9325], ["Si", 0.5287, 0.8344, 0.5908], ["Si", 0.052, 0.7245, 0.8994], ["O", 0.3429, 0.3893, 0.5284], ["O", 0.0667, 0.7783, 0.0348], ["O", 0.8017, 0.6009, 0.9491], ["O", 0.9937, 0.6693, 0.5641]]}, "run_times": ["r²SCAN and HSE06 on the channel in our DFT code, 2 runs (3 to 12 atoms): 24 to 45 s each on 16 vCPUs (AMD EPYC, Intel Xeon).", "melt, quench and vibrations of the glass with PET-MAD, 6 runs (120 atoms): 3,242 to 4,259 s each on 4 vCPUs (AMD EPYC).", "r²SCAN relaxation of the glass in our DFT code, 6 runs (120 atoms): 161 to 710 s each on 16 vCPUs (Intel Xeon).", "levels of the glass in our DFT code, once with HSE06 and twice with dielectric-dependent PBE0, 6 runs (120 atoms): 285 to 844 s each on 16 vCPUs (AMD EPYC, Intel Xeon).", "melt and quench of the film with PET-MAD, 16 runs (157 atoms): 1,236 to 3,500 s each on 4 vCPUs (AMD EPYC, Intel Xeon).", "relaxation of the sheet on the film with PET-MAD and D3, 16 runs (193 atoms): 312 to 792 s each on 4 vCPUs (AMD EPYC, Intel Xeon).", "r²SCAN+rVV10 relaxation of the stack in our DFT code, 16 runs (193 atoms): 72 to 167 s each on 16 vCPUs (AMD EPYC, Intel Xeon)."]}